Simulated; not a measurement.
{"formula": "Al2Mo3O12", "space_group": "Pbcn", "property": "point defect", "of": {"defect": "interstitial Mo"}, "method": {"name": "r²SCAN supercell at one k-point, searched from several starting structures in PBEsol, corrected for its size, and set against HSE06's band edges", "program": "VASP 6.6.1, with our DFT code for the band edges and the permittivity, and pydefect 0.10.1 for the correction", "known_error": "This sort of defect wasn't checked systematically, but donors' levels deeper than 0.1 eV were 0.4 eV from measured ones on average, and anion vacancies' 0.6 eV; formation energies were 0.5 eV off for Schottky and Frenkel pairs, nearly all in halides, and a like calculation of neutral oxygen vacancies was 0.8 eV off."}, "notes": ["Charges from +6 to −2 were calculated, in a supercell of 68 atoms whose images lie 9.0 Å apart. There, at one mean-value k-point, away from Γ, VASP relaxed 25 defect structures with PBEsol, and then, with r²SCAN, the best at each charge that the defect held. A relaxation stops, often at its first step in the second functional, once it is predicted to gain under 4 meV more in the first or 8 meV in the second, and that gain is counted. One that runs out of steps may have up to 50 meV left. The size correction (after Kumagai and Oba) uses a static permittivity of 6.3 to 6.7 by axis.", "Each charge's spin was chosen in PBEsol, at a k-point that splits degenerate levels, so a higher one may be the true one. Only its likeliest places were calculated, so a lower one may have been missed. Only the nearest neighbours are listed, so longer bonds may be left out.", "The remaining notes are on the crystal's structure and ground state.", "In a wide-gap oxide of Ti, V, Nb, Ta, Mo or W, the gap in r²SCAN is typically 0 to 15% below the measured edge of absorption, by our tests."], "caution": "Some of these results are doubtful; see the notes after them.", "structure": {"cell": {"a": 12.541, "b": 9.048, "c": 9.13}, "sites": [["Al", "8d", 0.1195, 0.2502, 0.0356], ["Mo", "4c", 0, 0.5242, 0.25], ["Mo", "8d", 0.1452, 0.1019, 0.3799], ["O", "8d", 0.0208, 0.1796, 0.4239], ["O", "8d", 0.0628, 0.3652, 0.8825], ["O", "8d", 0.0965, 0.4102, 0.1667], ["O", "8d", 0.1401, 0.0906, 0.9069], ["O", "8d", 0.1722, 0.1365, 0.1935], ["O", "8d", 0.2439, 0.1802, 0.4929]], "relaxed_in": "r²SCAN", "starting_structure": "a calculated one from the Materials Project"}, "values": {"stable_charges": null, "transition_levels": null, "formation_energy_with_fermi_level_at_valence_band_top_eV": null, "formation_energy_with_fermi_level_in_mid_gap_eV": null}, "ground_state": {"method": "r²SCAN", "program": "our DFT code", "energy_above_hull_meV_per_atom": 0, "magnetic_order": "none"}, "notes_on_the_results": {"notes": ["The band edges are HSE06's, by our DFT code, 5.3 eV apart. Aligned by the mean electrostatic potential, HSE06's valence-band top lies 0.72 eV below r²SCAN's, and its conduction-band bottom 0.35 eV above r²SCAN's, whose gap is 4.21 eV with the supercell's settings. Unless it is said below, a deep level stays put while those edges move, so its depth changes by that edge's shift.", "The defect's levels aren't settled, since at a charge of +5 and +4 the whole cell rearranged. Started from the same rearrangement, the perfect supercell gains nothing that matters in PBEsol, so the rearrangement is the defect's own, and reaches too far for this cell.", "The study goes on without counting those runs of the defect, so none of the numbers below is settled. As the Fermi level rises through the gap, the defect's charge goes from +5 to +3, then +2, then +1, then 0, then −1. (+5/+3) lies 0.99 eV above the valence-band top and 4.30 eV below the conduction-band bottom. It takes more than one electron at once (negative U), and there the charge +4 lies 1.57 eV higher. (+3/+2) lies 1.44 eV above the valence-band top and 3.84 eV below the conduction-band bottom. (+2/+1) lies 3.42 eV above the valence-band top and 1.87 eV below the conduction-band bottom. (+1/0) lies 3.92 eV above the valence-band top and 1.36 eV below the conduction-band bottom. (0/−1) lies 4.87 eV above the valence-band top and 0.41 eV below the conduction-band bottom.", "At a charge of +3, with one unpaired electron and 80% of the atoms' spin on one Mo, it has 5 O at 1.93 to 2.14 Å. At a charge of +5, with one unpaired electron and 81% of the atoms' spin on one Mo, it has 6 O at 1.81 to 2.13 Å, and 3 O atoms have moved 0.8 to 1.1 Å off their sites. At a charge of +2, with two unpaired electrons and 83% of the atoms' spin on one Mo, it has 5 O at 1.96 to 2.21 Å. At a charge of +1, with one unpaired electron and 79% of the atoms' spin on one Mo, it has 5 O at 1.99 to 2.28 Å. At a charge of 0, with two unpaired electrons and 78% of the atoms' spin on one Mo, it has 4 O at 2.04 to 2.30 Å.", "Formation energy, not settled: 3.27 eV with the Fermi level in mid-gap (−5.43 eV at the valence-band top and 4.91 eV at the conduction-band bottom), under the conditions of growth that favour the defect most, with a chemical potential, counted from the element at 0 K, of −2.27 eV for Mo, in equilibrium with solid Al₂O₃ from the Materials Project and solid Mo₄O₁₁ from OQMD. Under the conditions that favour it least, it costs 2.87 eV more. Where the energy is below zero, the defect would form until it had moved the Fermi level.", "At a charge of +1 the defect can capture a hole from the valence-band top, which frees 3.42 eV. Its luminescence isn't settled, since its levels aren't, so these numbers are only for information. The atoms then move, by 3.1 amu^½ Å in mass-weighted distance, and give 0.92 eV to phonons, so the emission peaks at 2.50 eV. Of that relaxation, 0.32 eV is the correction for the cell's size, mostly for the ions' polarisation beyond it. The motion and its forces are only those within the cell. By the forces that set off that motion, the phonons' mean energy is 58 meV, and so the Huang–Rhys factor is 16. That makes the band 0.54 eV wide at half its height in the cold, and 0.60 eV at 300 K. The two states' parabolas cross 1.7 eV up, which is the classical barrier to capture without light. Any error in HSE06's gap passes into these energies.", "At a charge of +6, +5 and +4 at least one starting structure didn't settle, or rearranged the whole cell, and is left out. Where Mo has a partly filled d or f shell, its levels are less sure, since r²SCAN misplaces such a shell. At a charge of +5 the correction for the cell's size is 6.1 eV. It takes the charge as a point, and hasn't been tested here at so high a charge, so what rests on that state is less sure than usual.", "These further numbers aren't settled. States at a charge of +5 and +4 aren't counted, since the whole cell rearranged. If they are counted, then by r²SCAN's own states, at +6, +5, +4, +3, +2, +1, 0, −1 and −2, (+5/+4) lies 0.77 eV above the valence-band top, and (+4/+2) lies 1.55 eV above the valence-band top."]}, "run_times": {"this_property": ["Our DFT code, r²SCAN single point (68 atoms, 8 k-points): 30 s on 4 vCPUs (Intel Xeon).", "Our DFT code, HSE06 single point with band energies (68 atoms, 4 k-points, bands at 2 k-points): 4.0 min on 32 vCPUs (AMD EPYC).", "Our DFT code, r²SCAN single point with band energies (68 atoms, 24 k-points, bands at 4 k-points): 24 s on 16 vCPUs (AMD EPYC).", "Our DFT code, r²SCAN DFPT Γ-point phonons, permittivity and Born charges with their ground state (68 atoms, 8 k-points, further k-points of its own for the field's response): 5.5 min on 16 vCPUs (AMD EPYC).", "pydefect, finite-size charge corrections, 34 runs: 2 to 5 s each on 4 vCPUs, summing to 95 s.", "Its runs, timed or not, include those on the perfect crystal, and any on an element, but not those behind its hull of competing phases."]}}